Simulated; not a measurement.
{"formula": "Ho5Sb3", "space_group": "P6_3/mcm", "property": "relaxed structure and formation energy", "method": {"name": "r²SCAN+rVV10", "program": "our DFT code", "known_error": "On compounds with a large volume per atom in our tests, it missed measured formation enthalpies by 0.06 eV per atom and volumes by 1.7% on average. Its competing phases and elements may have used one too. Put on one zero, their energies agreed within 0.13 meV per atom in nine of ten, but about one magnetic run in fifty ended in another state."}, "notes": ["A learned potential took the relaxation's first steps, and DFT finished it. No distortion of lower symmetry was looked for, except any that an order of spins or orbitals brings, so the crystal may be unstable against one.", "The values with spin–orbit coupling rest on a further run, with no atom moved and the spins started along c. All the others leave it out.", "The hull is built from a list of measured and predicted phases of these elements, in the same method. Most of those were relaxed by a learned potential and then loosely by DFT, which in a few left the potential's cell as it was.", "The states at the Fermi level are averaged over about 0.1 eV.", "A label such as Ho1 counts that element's sites, in the structure's order.", "Ho is calculated as trivalent, with its 4f electrons held in the core, so their moment and levels are left out. Its PAW file is pslibrary's, regenerated with an added f projector that was set by agreement with VASP.", "Its values with spin–orbit coupling are our DFT code's without it, plus the changes that VASP finds in r²SCAN, since our DFT code can't add it with our PAW files that hold 4f electrons in the core."], "caution": "Some of these results are doubtful; see the notes after them.", "values": {"formation_energy_eV_per_atom": -1.083, "energy_above_hull_meV_per_atom": 0, "band_gap_eV": 0.0, "states_at_fermi_level_per_eV_per_atom": 0.67, "unenhanced_sommerfeld_coefficient_mJ_per_K2_per_mol_of_atoms": 1.57, "density_g_per_cm3": 9.35, "volume_Å3_per_atom": 26.41, "magnetic_order_without_4f_moments": "ferromagnetic", "kind_of_order_is_decided_in_this_method": false, "net_moment_without_4f_moments_μB_per_formula_unit": 0.81, "formation_energy_with_spin_orbit_eV_per_atom": -1.08, "band_gap_with_spin_orbit_eV": 0.0, "dimensions_of_bonding": 3, "is_polar": false, "nearest_neighbours_Å": {"Ho–Sb": 3.02, "Ho–Ho": 3.1}, "neighbours": {"Ho1": "8 Ho (2 at 3.10 and 6 at 3.74 Å) and 6 Sb at 3.15 Å", "Ho2": "5 Sb (2 at 3.02, 1 at 3.23 and 2 at 3.34 Å) and 10 Ho (4 at 3.74 and 6 at 3.80 Å)", "Sb": "9 Ho at 3.02 to 3.34 Å"}, "shortest_distances_of_other_pairs_Å": {"Sb–Sb": 3.69}, "lowest_mixture_of_other_formulas": [{"formula": "Ho2Sb", "space_group": "I4/mmm", "share_of_atoms": 0.75, "formation_energy_eV_per_atom": -0.934, "structure_is_by_analogy": true}, {"formula": "HoSb", "space_group": "Fm-3m", "share_of_atoms": 0.25, "formation_energy_eV_per_atom": -1.363, "structure_is_from": "the Materials Project"}], "energy_above_that_mixture_meV_per_atom": -42}, "structure": {"cell": {"a": 8.867, "c": 6.207}, "sites": [["Ho", "4d", "1/3", "2/3", 0], ["Ho", "6g", 0.2475, 0, 0.25], ["Sb", "6g", 0.6121, 0, 0.25]], "relaxed_in": "r²SCAN+rVV10", "before_relaxation": {"source": "a calculated one from the Materials Project", "space_group": "P6_3/mcm", "cell": {"a": 8.903, "c": 6.268}, "sites": [["Ho", "4d", "1/3", "2/3", 0], ["Ho", "6g", 0.2476, 0, 0.25], ["Sb", "6g", 0.6122, 0, 0.25]]}}, "notes_on_the_results": {"notes": ["Its only moments lie outside the 4f shells of Ho. The real crystal's order would be set by the 4f moments, which are left out.", "The formation energy is relative to hcp Ho (with weak ferromagnetic 5d moments in r²SCAN+rVV10; another order or stacking of that metal may lie slightly lower) and rhombohedral Sb.", "Learned potentials relaxed some other structures of this formula and put them higher, and DFT didn't calculate them, so one may still be lower. The nearest is in space group Pnma, and is estimated to lie about 20 meV per atom higher.", "The relaxed crystal is itself among the listed phases, one from the Materials Project, and the Materials Project or the COD lists a sample in its space group.", "Formation energies here have false steps from one lanthanide to the next. The energy above the hull mostly cancels these steps. These calculations overstate the lanthanides' contraction. In our r²SCAN tests against measured cells, insulators' volumes were typically 2% too large with Pr or Nd and 1 to 2% too small with Dy to Tm, against 0.5% too large with Y, La or Lu.", "The magnetic order is undecided, since a rougher run with opposed spins, which are slight within the atomic spheres, ended near or below parallel spins and wasn't followed up. DFT often gives a metal weak moments, outside its 4f shells, that the real one lacks, so this one's may not be real.", "Its states at the Fermi level have no value with spin–orbit coupling, since the ground state and the further runs with it and without it don't all have the same net moment, which may or may not be the coupling's doing."]}, "run_times": {"relaxation_and_ground_state": ["The learned potential PET-OMat, first guess at the structure, which DFT may not use (16 atoms): 13 s on 4 vCPUs (AMD EPYC).", "Our DFT code, r²SCAN+rVV10 single point, 2 runs (16 atoms): 16 s (96 k-points, light settings) and 47 s (36 k-points, spin-polarised) on 4 vCPUs (AMD EPYC).", "Our DFT code, r²SCAN+rVV10 single point, 16 runs: from 11 s (16 atoms, 96 k-points, spin-polarised, light settings) to 2.2 min (32 atoms, 48 k-points, spin-polarised, light settings) on 16 vCPUs (AMD EPYC), summing to 12 min.", "Our DFT code, r²SCAN+rVV10 relaxation (16 atoms, 150 k-points, spin-polarised, 5 steps): 30 s on 16 vCPUs (AMD EPYC).", "Our DFT code, r²SCAN+rVV10 single point (32 atoms, 48 k-points, spin-polarised, light settings): 3.0 min on 16 vCPUs (AMD EPYC).", "Our DFT code, r²SCAN+rVV10 single point with band energies (16 atoms, 288 k-points, bands at 78 k-points, spin-polarised): 54 s on 16 vCPUs (AMD EPYC)."]}}